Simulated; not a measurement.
{"formula": "CaGeSe2", "space_group": "P4/mmm", "property": "Bader charges", "method": {"name": "r²SCAN, with Bader's analysis of the density", "program": "our DFT code", "known_error": "In our tests on over 100 crystals, our DFT code's and VASP's mean charges of an element differed by 0.01 e in the median, and by about 0.3 e at most, in perchlorates, where our DFT code's match a calculation with all the electrons."}, "notes": ["Sites are numbered by element in the order of the structure's list, and are given only where an element's atoms differ by 0.05 e or more.", "A Bader charge is not an oxidation state: in a salt it's usually smaller, and in an alloy it also counts how the atoms share the space.", "Our own script averages the atoms' charges, and gives any maximum of the density on a bond between two like atoms of a non-metal or metalloid to those atoms."], "caution": "The crystal's structure or ground state is in some doubt; see the notes after the results.", "values": {"mean_charges_e": {"Ca": 1.49, "Ge": 0.72, "Se": -1.1}, "charges_of_unlike_sites_e": {"Se1": -0.98, "Se2": -1.23}, "mean_basin_volumes_Å3": {"Ca": 13.3, "Ge": 19.6, "Se": 32.3}}, "structure": {"cell": {"a": 4.097, "c": 5.806}, "sites": [["Ca", "1a", 0, 0, 0], ["Ge", "1d", 0.5, 0.5, 0.5], ["Se", "1b", 0, 0, 0.5], ["Se", "1c", 0.5, 0.5, 0]], "relaxed_in": "r²SCAN", "starting_structure": "a calculated one from the Open Quantum Materials Database"}, "ground_state": {"method": "r²SCAN", "program": "our DFT code", "energy_above_hull_meV_per_atom": 81, "magnetic_order": "none"}, "notes_on_the_results": {"notes": ["The remaining notes are on the crystal's structure and ground state.", "Another structure of this formula, one from Alexandria in space group Pm, lies 42 meV per atom below the crystal.", "At its size, the gap in r²SCAN is typically 20 to 40% too narrow, by our tests, and can be under half the real one."]}, "run_times": {"this_property": ["Our DFT code, r²SCAN single point with Bader charges (4 atoms, 392 k-points): 7 s on 4 vCPUs (AMD EPYC)."]}}